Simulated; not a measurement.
{"formula": "Sn3S2Cl2", "space_group": "C2/m", "property": "relaxed structure and formation energy", "method": {"name": "r²SCAN+rVV10", "program": "our DFT code", "known_error": "On layered crystals in our tests, it missed measured formation enthalpies by 0.08 eV per atom and volumes by 1.9% on average. Its competing phases and elements may have used any of our builds. Put on one zero, their energies agreed within 0.13 meV per atom in nine of ten, but about one magnetic run in fifty ended in another state."}, "notes": ["A learned potential took the relaxation's first steps, and DFT finished it. No distortion of lower symmetry was looked for, except any that an order of spins or orbitals brings, so the crystal may be unstable against one.", "The values with spin–orbit coupling rest on a further run, with no atom moved. All the others leave it out. In our tests on six compounds, our DFT code and VASP differed by 0.01 eV per atom on average in the coupling's effect on the formation energy.", "The hull is built from a list of measured and predicted phases of these elements, in the same method. Most of those were relaxed by a learned potential and then loosely by DFT, which in a few left the potential's cell as it was.", "A label such as Sn1 counts that element's sites, in the structure's order.", "The formation energy is relative to grey Sn, orthorhombic S₈ and Cl₂ molecules.", "Our list of phases has no other structure of this formula, so none was compared."], "caution": "Some of these results are doubtful; see the notes after them.", "structure": {"cell": {"a": 15.612, "b": 4.011, "c": 6.166, "beta": 103.43}, "sites": [["Sn", "2a", 0, 0, 0], ["Sn", "4i", 0.2459, 0, 0.7684], ["S", "4i", 0.1607, 0, 0.3441], ["Cl", "4i", 0.4216, 0, 0.2132]], "relaxed_in": "r²SCAN+rVV10", "before_relaxation": {"source": "a calculated one from the Alexandria database", "space_group": "C2/m", "cell": {"a": 16.003, "b": 4.081, "c": 6.378, "beta": 104.98}, "sites": [["Sn", "2a", 0, 0, 0], ["Sn", "4i", 0.2464, 0, 0.7636], ["S", "4i", 0.1625, 0, 0.3406], ["Cl", "4i", 0.4199, 0, 0.1939]]}}, "values": {"formation_energy_eV_per_atom": -0.765, "energy_above_hull_meV_per_atom": 55, "cohesive_energy_eV_per_atom": 3.5, "band_gap_eV": 1.03, "gap_is_direct": false, "least_direct_gap_eV": 1.47, "density_g_per_cm3": 4.34, "volume_Å3_per_atom": 26.82, "magnetic_order": "none", "formation_energy_with_spin_orbit_eV_per_atom": -0.754, "band_gap_with_spin_orbit_eV": 0.99, "least_direct_gap_with_spin_orbit_eV": 1.41, "dimensions_of_bonding": 2, "is_polar": false, "nearest_neighbours_Å": {"Sn–S": 2.65, "Sn–Cl": 2.83}, "neighbours": {"Sn1": "4 Cl at 2.83 Å and 2 S at 2.89 Å [SnCl₄S₂ octahedron, angles 87 to 93°]", "Sn2": "3 S (1 at 2.65 and 2 at 2.66 Å) and 3 Cl (2 at 3.32 and 1 at 3.40 Å) [SnS₃ trigonal pyramid]", "S": "4 Sn (1 at 2.65, 2 at 2.66 and 1 at 2.89 Å)", "Cl": "5 Sn (2 at 2.83, 2 at 3.32 and 1 at 3.40 Å, the nearest two 90° apart)"}, "shortest_distances_of_other_pairs_Å": {"Sn–Sn": 3.47}, "lowest_mixture_of_other_formulas": [{"formula": "SnS", "space_group": "Pnma", "share_of_atoms": 0.571, "formation_energy_eV_per_atom": -0.522, "structure_is_from": "the Materials Project"}, {"formula": "SnCl2", "space_group": "Pnma", "share_of_atoms": 0.429, "formation_energy_eV_per_atom": -1.218, "structure_is_from": "the Materials Project"}], "energy_above_that_mixture_meV_per_atom": 55}, "notes_on_the_results": {"notes": ["Through its 2 S and 4 Cl, Sn1 shares edges with 8 Sn, and corners with 6 Sn (Sn–S/Cl–Sn 151 to 152°). Through its 3 S and 3 Cl, Sn2 shares edges with 9 Sn, and corners with 3 Sn (Sn–S/Cl–Sn 151 to 152°).", "The strongest bonds, judged by their lengths, form layers, and the shortest contact between those is Sn–Cl at 3.32 Å.", "The relaxed crystal is itself among the listed phases, one from Alexandria.", "No moments survive from a start with parallel spins.", "The band gap is indirect, from the zone-boundary point k = (1, 0, 0) to the zone-boundary point k = (1, 0, −0.5). The least direct gap lies at a point near k = (0.58, 0, 0.13). Here k is in the reciprocal axes of the conventional cell.", "At its size, the gap in r²SCAN+rVV10 is typically 20 to 40% too narrow, by our tests, and can be under half the real one."]}, "run_times": {"relaxation_and_ground_state": ["The learned potential PET-MAD, first guess at the structure, which DFT may not use (7 atoms): 10 s on 4 vCPUs (Intel Xeon).", "Our DFT code, r²SCAN+rVV10 single point, 2 runs (7 atoms): 9 s (48 k-points, spin-polarised) and 9 s (36 k-points) on 4 vCPUs.", "Our DFT code, r²SCAN+rVV10 relaxation (7 atoms, 48 k-points, 10 steps): 26 s on 4 vCPUs (Intel Xeon).", "Our DFT code, r²SCAN+rVV10 relaxation (7 atoms, 200 k-points, 5 steps): 10 s on 16 vCPUs (AMD EPYC).", "Our DFT code, r²SCAN+rVV10 single point with band energies (7 atoms, 64 k-points, bands at 108 k-points): 7 s on 16 vCPUs (Intel Xeon).", "Our DFT code, r²SCAN+rVV10 single point with band energies, 2 runs (7 atoms, 64 k-points): 14 s (bands at 11 k-points) and 17 s (bands at 32 k-points) on 4 vCPUs (Intel Xeon).", "Our DFT code, r²SCAN+rVV10+SOC single point with band energies (7 atoms, 36 k-points, bands at 12 k-points): 5 s on 16 vCPUs (AMD EPYC).", "Together these used 12 vCPU-minutes."]}}